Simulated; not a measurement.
{"formula": "SrRh3Sn2", "space_group": "P6/mmm", "property": "orbital make-up of the electronic states", "method": {"name": "r²SCAN, with Löwdin's projections of the states", "program": "our DFT code", "known_error": "In our tests on 61 crystals, our DFT code and VASP agreed within 0.05 eV on a centre and 1 point on a share nine times in ten, but another choice of orbitals often changes a share by 10 to 60% of itself, and typically moves a centre by 0.1 eV, or by 0.3 for an early metal's d and 0.7 for a metal's p."}, "notes": ["Our DFT code projects the states on free atoms' orbitals, made orthogonal by Löwdin's method, and our own script averages over energy, so counts and shares are approximate.", "A shell's centre is the mean energy of the middle 80% of its filled states, over all its element's atoms, and its marks are the means around their 10% and 90% points. Its count includes its share of the bonds, so a formally empty shell has one too.", "Energies are from the Fermi level, and states are counted down to −12 eV, or −17 for Sn 5s and Sn 5p. A shell may have gaps between its marks, so its centre is a mean and needn't be a level. Weight in a distant band can pull a mark far out, and the centre too.", "Densities of states are of both spins, and are converged to about 5%, except beside narrow peaks and in dips. Those at the Fermi level are averaged over about 0.1 eV, so beside a steep edge they take in its tail.", "The rest of the states lies in shells that aren't named, such as most elements' outer s, or in no orbital, as between the atoms. Most metals' empty p shells aren't projected on, so their neighbours' counts and shares take in part of that weight.", "The empty d shell of Sr is projected on for the shares, and not for the counts.", "The d shell of Sr is wide enough to take in part of the neighbours' states, so its weight at the Fermi level can be too high.", "These states are calculated without spin–orbit coupling, which would split Sn 5p."], "structure": {"cell": {"a": 5.93, "c": 4.009}, "sites": [["Sr", "1a", 0, 0, 0], ["Rh", "3g", 0.5, 0, 0.5], ["Sn", "2c", "1/3", "2/3", 0]], "relaxed_in": "r²SCAN", "starting_structure": "a calculated one from the Alexandria database"}, "values": {"filled_shells": {"Rh 4d": {"electrons_per_atom": 8.6, "centre_eV": -2.07, "lower_mark_eV": -4.0, "upper_mark_eV": -0.8}, "Sn 5s": {"electrons_per_atom": 1.4, "centre_eV": -8.06, "lower_mark_eV": -9.5, "upper_mark_eV": -3.9}, "Sn 5p": {"electrons_per_atom": 2.7, "centre_eV": -3.36, "lower_mark_eV": -5.5, "upper_mark_eV": -0.8}}, "states_at_the_fermi_level_per_eV_per_atom": 0.34, "mean_states_per_eV_per_atom_in_ranges_from_the_fermi_level": {"−1.5 to 0 eV": 1.21, "−0.3 to 0 eV": 0.46, "0 to 0.3 eV": 0.39, "0 to 1.5 eV": 0.41}, "shares_at_the_fermi_level_percent": {"Rh 4d": 63, "Sn 5p": 23, "Sr 4d": 6, "Sn 5s": 2, "the rest": 7}, "states_at_the_fermi_level_per_eV_per_atom_of_its_element": {"Sr 4d": 0.12, "Rh 4d": 0.43, "Sn 5s": 0.018, "Sn 5p": 0.23}}, "ground_state": {"method": "r²SCAN", "program": "our DFT code", "energy_above_hull_meV_per_atom": 0, "magnetic_order": "none"}, "notes_on_the_results": {"notes": ["Within 1.5 eV of the Fermi level the density of states, per eV and atom and averaged over about 0.1 eV, is highest (2.11) at −1.25 eV. Within 1.5 eV of the Fermi level it is lowest (0.17) at +0.65 eV."]}, "run_times": {"this_property": ["Our DFT code, r²SCAN single point with density of states, 2 runs (6 atoms, 441 k-points, 2,704-point k-mesh for the density of states): 32 s each on 4 vCPUs (AMD EPYC).", "Of these, the runs added for the analysis of the shells (methods run: r²SCAN) used 2.1 vCPU-minutes.", "Of these, the runs added for the analysis of the Fermi level (methods run: r²SCAN) used 2.1 vCPU-minutes.", "A calculation may also rest on runs that weren't added for it."]}}